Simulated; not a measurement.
{"formula": "AuRhO2", "space_group": "P6_3/mmc", "property": "phonon spectrum", "method": {"name": "harmonic phonons by finite displacements in r²SCAN", "program": "The DFT code for the forces and phonopy 4.13 for the interpolation, with our own scripts for the force constants and sums", "known_error": "In our tests of r²SCAN on insulators without moments, the highest optical frequency at Γ, without any longitudinal shift, was typically 1.3% from the measured one (91 crystals) and the entropy at 298 K 1.2% (62), with nine in ten within about 6 and 4%, but one soft polar mode was 30% too low."}, "notes": ["The force constants are from frozen waves at 8 distinct wavevectors, on a superlattice that is at least 12 Å across.", "The LO–TO splitting is from Born charges and ε∞ found by perturbation theory with r²SCAN.", "The optical frequencies at Γ are without the shift of the longitudinal modes.", "The sums over the modes are given whether or not the crystal survives to each temperature, and leave out anharmonicity and thermal expansion.", "An instability between the calculated wavevectors could be missed, as could a weak one to a uniform strain.", "The Debye temperature is that of a Debye spectrum with the same mean frequency, and can lie far from the usual one, which rests on the sound waves.", "The dispersion's lines are in the reciprocal axes of the conventional cell, and run from Γ up to the wave that doubles the primitive cell. A point with * is interpolated, which is least sure for the lowest branches, and can make a real mode imaginary. At ζ = 0 the longitudinal modes have their shift for that direction.", "The values leave out spin–orbit coupling."], "caution": "The crystal's structure or ground state is in some doubt; see the notes after the results.", "values": {"has_imaginary_modes": false, "highest_frequency_cm-1": 668, "optical_frequencies_at_gamma_cm-1": [45, 45, 70, 70, 108, 108, 140, 180, 238, 494, 494, 518, 518, 555, 555, 585, 585, 603, 629, 641, 645], "highest_longitudinal_frequency_at_gamma_cm-1": 668, "frequencies_at_zone_boundary_cm-1": {"A": [24, 24, 24, 24, 81, 81, 93, 93, 93, 93, 220, 220, 503, 503, 503, 503, 573, 573, 573, 573, 612, 612, 659, 659], "M": [73, 75, 91, 97, 125, 128, 225, 228, 233, 236, 336, 337, 468, 488, 508, 513, 515, 520, 521, 554, 566, 589, 604, 648], "L": [74, 74, 94, 94, 128, 128, 226, 226, 234, 234, 337, 337, 483, 483, 495, 495, 526, 526, 542, 542, 568, 568, 633, 633]}, "dispersion_cm-1": {"(ζ, 0, 0)": {"ζ = 0": [0, 0, 0, 45, 45, 70, 70, 107, 108, 140, 180, 238, 494, 494, 518, 518, 555, 555, 585, 603, 621, 629, 641, 645], "ζ = 1/8*": [25, 36, 59, 68, 70, 75, 97, 119, 142, 153, 178, 234, 490, 499, 513, 525, 544, 559, 574, 593, 616, 622, 637, 642], "ζ = 1/4": [59, 68, 72, 72, 80, 127, 138, 158, 193, 222, 225, 229, 476, 498, 509, 522, 537, 550, 555, 579, 593, 615, 618, 644], "ζ = 3/8*": [70, 74, 85, 92, 107, 132, 198, 206, 222, 230, 302, 303, 464, 491, 498, 517, 524, 535, 549, 551, 577, 598, 606, 646], "ζ = 1/2": [73, 75, 91, 97, 125, 128, 225, 228, 233, 236, 336, 337, 468, 488, 508, 513, 515, 520, 521, 554, 566, 589, 604, 648]}, "(ζ, ζ, 0)": {"ζ = 0": [0, 0, 0, 45, 45, 70, 70, 107, 108, 140, 180, 238, 494, 494, 518, 518, 555, 555, 585, 603, 621, 629, 641, 645], "ζ = 1/6*": [63, 72, 74, 77, 84, 130, 161, 174, 202, 227, 247, 249, 465, 491, 513, 519, 540, 546, 552, 577, 582, 611, 613, 641], "ζ = 1/4": [72, 78, 84, 91, 114, 132, 222, 226, 240, 245, 312, 312, 433, 466, 501, 524, 540, 544, 547, 559, 562, 598, 599, 631], "ζ = 1/3*": [77, 85, 85, 87, 129, 129, 222, 239, 297, 297, 297, 297, 416, 452, 509, 509, 540, 540, 556, 570, 570, 576, 610, 610], "ζ = 1/2": [73, 75, 91, 97, 125, 128, 225, 228, 233, 236, 336, 337, 468, 488, 508, 513, 515, 520, 521, 554, 566, 589, 604, 648]}, "(0, 0, ζ)": {"ζ = 0": [0, 0, 0, 45, 45, 70, 70, 107, 107, 140, 180, 241, 494, 494, 518, 518, 555, 555, 585, 585, 603, 629, 641, 668], "ζ = 1/8*": [6, 6, 20, 42, 42, 73, 73, 106, 106, 133, 185, 240, 494, 494, 517, 517, 557, 557, 584, 584, 604, 626, 643, 668], "ζ = 1/4*": [11, 11, 37, 37, 41, 79, 79, 104, 104, 118, 197, 235, 496, 496, 513, 513, 561, 561, 582, 582, 606, 622, 649, 666], "ζ = 3/8*": [17, 17, 30, 30, 61, 86, 86, 99, 99, 100, 209, 229, 499, 499, 508, 508, 567, 567, 578, 578, 608, 617, 654, 663], "ζ = 1/2": [24, 24, 24, 24, 81, 81, 93, 93, 93, 93, 220, 220, 503, 503, 503, 503, 573, 573, 573, 573, 612, 612, 659, 659]}}, "density_of_states": {"bin_width_cm-1": 40, "percent_of_modes": [1, 11, 10, 6, 3, 11, 3, 3, 2, 0, 1, 4, 11, 14, 10, 8, 2]}, "mean_frequency_cm-1": 354, "mean_frequency_by_element_cm-1": {"Au": 101, "Rh": 262, "O": 525}, "debye_temperature_of_the_mean_frequency_K": 678, "widest_gap_cm-1": 79, "branch_groups": [{"branches": 12, "range_cm-1": [0, 337], "kinetic_energy_percent": {"Au": 49, "Rh": 44}}, {"branches": 12, "range_cm-1": [416, 668], "kinetic_energy_percent": {"O": 93}}], "zero_point_energy_meV_per_atom": 65.8, "vibrational_free_energy_meV_per_atom": {"50 K": 65, "100 K": 63, "200 K": 52, "298 K": 33, "600 K": -60, "1000 K": -239}, "vibrational_entropy_J_per_K_mol_atoms": {"50 K": 2.4, "100 K": 6.9, "200 K": 14.9, "298 K": 21.6, "600 K": 36.6, "1000 K": 48.7}, "isochoric_heat_capacity_J_per_K_mol_atoms": {"50 K": 4.4, "100 K": 8.6, "200 K": 14.9, "298 K": 18.9, "600 K": 23.1, "1000 K": 24.2}, "isochoric_specific_heat_at_298_K_J_per_g_K": 0.228, "mean_on_site_force_constant_N_per_m": {"Au": 172, "Rh": 507, "O": 271}, "rms_displacement_along_one_axis_at_298_K_Å": {"Au": 0.078, "Rh": 0.055, "O": 0.069}, "rms_displacement_along_one_axis_at_0_K_Å": {"Au": 0.032, "Rh": 0.028, "O": 0.048}, "rms_displacement_by_axis_at_298_K_Å": {"Au": {"c": 0.062, "perpendicular to c": 0.085}, "Rh": {"c": 0.058, "perpendicular to c": 0.054}, "O": {"c": 0.067, "perpendicular to c": 0.07}}}, "structure": {"cell": {"a": 3.096, "c": 12.243}, "sites": [["Au", "2c", "1/3", "2/3", 0.25], ["Rh", "2a", 0, 0, 0], ["O", "4f", "1/3", "2/3", 0.0815]], "relaxed_in": "r²SCAN", "starting_structure": "a calculated one from the Alexandria database"}, "ground_state": {"method": "r²SCAN", "program": "dft", "energy_above_hull_meV_per_atom": 58, "magnetic_order": "none"}, "notes_on_the_results": {"notes": ["The zone's boundary is listed only where a wave doubles the cell. The softest mode there has 48% of its kinetic energy on Au, 40% on Rh and 12% on O, and moves the atoms mostly perpendicular to c.", "The remaining notes are on the crystal's structure and ground state.", "In our tests on compounds of Rh, Ir, Pd, Pt or Au with oxygen or a halogen, so narrow a gap in r²SCAN was typically 45 to 65% narrower than HSE06's, which may itself be too wide."]}, "run_times": {"this_property": ["r²SCAN single point (8 atoms, 768 k-points): 12 s on 4 vCPUs (AMD EPYC).", "r²SCAN single point, 34 runs: from 11 s (8 atoms, 768 k-points) to 2.0 min (32 atoms, 192 k-points) on 16 vCPUs (AMD EPYC), summing to 32 min.", "r²SCAN DFPT permittivity and Born charges with their ground state (8 atoms, 300 k-points, further k-points of its own for the field's response): 13 s on 16 vCPUs (AMD EPYC).", "phonopy, phonon spectrum and thermal properties from given force constants (8 atoms): 2 s on 4 vCPUs (AMD EPYC).", "phonopy, phonon density of states from given force constants (8 atoms): 2 s on 4 vCPUs (AMD EPYC).", "phonopy, phonon dispersion from given force constants (8 atoms): 1 s on 4 vCPUs (AMD EPYC).", "Together these used 8.5 vCPU-hours."]}}